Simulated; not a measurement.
{"formula": "BaMoO3", "space_group": "P4/mmm", "property": "magnetic moments under pressure", "method": {"name": "r²SCAN+U (U = 2.7 eV on Mo), from cells of slightly less and more volume with the shape and atoms relaxed, at 0 K", "program": "dft", "known_error": "In our tests of r²SCAN on three strongly magnetic metals, the net moment's fall with pressure was within 12% of the measured one in two of them, but three times too small in YFe₂, and in 29 crystals whose d ln m/d ln V was 1 or more, another meta-GGA found no magnetic order in half, and typically differed by a factor of two in the rest."}, "notes": ["The remaining notes are on the crystal's structure and ground state.", "r²SCAN+U can choose the wrong magnetic order, or give one to a crystal that really has none.", "With a U, an order of the d orbitals can distort a crystal far more than it really does."], "caution": "The crystal's structure or ground state is in some doubt; see the notes after the results.", "structure": {"cell": {"a": 4.133, "c": 3.968}, "sites": [["Ba", "1a", 0, 0, 0], ["Mo", "1d", 0.5, 0.5, 0.5], ["O", "1c", 0.5, 0.5, 0], ["O", "2e", 0, 0.5, 0.5]], "relaxed_in": "r²SCAN+U (U = 2.7 eV on Mo)", "starting_structure": "a calculated one from the Materials Project"}, "values": {"log_moment_slope_with_log_volume": 0.81, "hydrostatic_bulk_modulus_GPa": 175}, "ground_state": {"method": "r²SCAN+U", "program": "dft", "energy_above_hull_meV_per_atom": 20, "magnetic_order": "antiferromagnetic"}, "notes_on_the_results": {"notes": ["With 2% less and more volume (steps of 0.02 in ln V), and the shape and atoms relaxed, in the same magnetic order, the pressure changes by +3.66 and −3.34 GPa, which is a bulk modulus of 175 GPa. Each 1% of volume changes a by 0.37% and c by 0.26%.", "The integral of the spin density's size, which is 0.40 μB per atom, changes by −1.62% when squeezed and by +1.62% when stretched, so d ln m/d ln V is 0.81.", "The remaining notes are on the crystal's structure and ground state.", "The crystal's relaxation began in space group Pm-3m with 5 atoms in the primitive cell, and didn't keep that symmetry.", "The crystal lies 20 meV per atom above another structure of this formula, one built by analogy with a form of SrMoO₃, in space group P4/mmm too but with its atoms arranged differently.", "Against the structure on which the magnetic orders were first compared, the lowest one's relaxation strains the crystal by up to 2.9%.", "The crystal comes out as a metal with its U, which suits insulators: a U favours moments, and an order of charges or orbitals that would open a gap can be missed."]}, "run_times": {"this_property": ["r²SCAN+U relaxation in a fixed cell, 5 runs (10 atoms, 648 k-points, spin-polarised, 1 step): 26 to 30 s each on 16 vCPUs, summing to 2.4 min."]}}